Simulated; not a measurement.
{"formula": "RhPd2", "space_group": "I4/mmm", "property": "relaxed structure and formation energy", "method": {"name": "r²SCAN", "program": "dft", "known_error": "On alloys and other crystals with few anions or none in our tests, it missed measured formation enthalpies by 0.05 eV per atom and volumes by 1.5% on average. Its competing phases and elements may have used any of our builds. Put on one zero, their energies agreed within 0.13 meV per atom in nine of ten, but about one magnetic run in fifty ended in another state."}, "notes": ["A learned potential took the relaxation's first steps, and DFT finished it. No distortion of lower symmetry was looked for, except any that an order of spins or orbitals brings, so the crystal may be unstable against one.", "The hull is built from a list of measured and predicted phases of these elements, in the same method. Most of those were relaxed by a learned potential and then loosely by DFT, which in a few left the potential's cell as it was.", "In our tests the cohesive energies of 22 transition metals missed by 0.4 eV per atom on average, and a compound carries its elements' errors in proportion.", "The states at the Fermi level are averaged over about 0.1 eV.", "The formation energy is relative to fcc Rh and fcc Pd (ferromagnetic in r²SCAN, unlike the real metal; the moments lower that metal by about 10 meV per Pd atom).", "Our list of phases has no other structure of this formula, so none was compared.", "The calculation leaves out spin–orbit coupling, which is strong on Rh, and can change or remove the moments, and with them the order and any gap.", "r²SCAN can give a metal moments that are too large, or that the real one lacks, and can choose the wrong order."], "structure": {"cell": {"a": 2.735, "c": 11.808}, "sites": [["Rh", "2a", 0, 0, 0], ["Pd", "4e", 0, 0, 0.3363]], "relaxed_in": "r²SCAN", "before_relaxation": {"source": "a calculated one from the Alexandria database", "space_group": "I4/mmm", "cell": {"a": 2.763, "c": 11.835}, "sites": [["Rh", "2a", 0, 0, 0], ["Pd", "4e", 0, 0, 0.3359]]}}, "values": {"formation_energy_eV_per_atom": 0.05, "energy_above_hull_meV_per_atom": 50, "cohesive_energy_eV_per_atom": 4.5, "band_gap_eV": 0.0, "states_at_fermi_level_per_eV_per_atom": 0.75, "unenhanced_sommerfeld_coefficient_mJ_per_K2_per_mol_of_atoms": 1.78, "density_g_per_cm3": 11.87, "volume_Å3_per_atom": 14.72, "magnetic_order": "ferromagnetic", "kind_of_order_is_decided_in_this_method": true, "net_moment_μB_per_formula_unit": 2.24, "dimensions_of_bonding": 3, "is_polar": false, "nearest_neighbours_Å": {"Rh–Pd": 2.73}, "neighbours": {"Rh": "8 Pd at 2.73 Å and 4 Rh at 2.73 Å [cuboctahedron]", "Pd": "4 Rh at 2.73 Å and 8 Pd (4 at 2.73 and 4 at 2.81 Å) [cuboctahedron]"}, "lowest_mixture_of_other_formulas": [{"formula": "Pd", "share_of_atoms": 0.667}, {"formula": "Rh", "share_of_atoms": 0.333}], "energy_above_that_mixture_meV_per_atom": 50}, "run_times": {"relaxation_and_ground_state": ["The learned potential PET-MAD, first guess at the structure, which DFT may not use (3 atoms): 21 s on 4 vCPUs (Intel Xeon).", "r²SCAN single point, 10 runs: from 3 s (3 atoms, 243 k-points, spin-polarised) to 23 s (6 atoms, 576 k-points, spin-polarised, light settings) on 4 vCPUs (Intel Xeon 6975P-C), summing to 92 s.", "r²SCAN single point, 2 runs (6 atoms, spin-polarised): 6 s (576 k-points, light settings) and 7 s (2,304 k-points) on 16 vCPUs (AMD EPYC).", "r²SCAN single point (12 atoms, 288 k-points, spin-polarised, light settings): 3 s on one H100 GPU.", "r²SCAN relaxation, 3 runs: from 7 s (3 atoms, 800 k-points, 6 steps) to 22 s (6 atoms, 400 k-points, spin-polarised, 6 steps) on 4 vCPUs, summing to 37 s.", "r²SCAN relaxation, 2 runs (spin-polarised): 4 s (6 atoms, 2,304 k-points, 5 steps) and 4 s (3 atoms, 4,608 k-points, 8 steps) on one H100 GPU.", "r²SCAN relaxation, 2 runs (6 atoms, 450 k-points, spin-polarised): 13 s (7 steps) and 40 s (6 steps) on 16 vCPUs.", "r²SCAN single point, 2 runs (3 atoms, 1,125 k-points, spin-polarised, light settings): 36 s each on 4 vCPUs (Intel Xeon Platinum 8259CL).", "r²SCAN single point with band energies (3 atoms, 4,608 k-points, bands at 387 k-points, spin-polarised): 3 s on one H100 GPU.", "Together these used 32 vCPU-minutes and 14 s of an H100."]}}